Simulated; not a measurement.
{"formula": "Nb3Zn", "space_group": "Pm-3m", "property": "orbital make-up of the electronic states", "method": {"name": "r²SCAN, with Löwdin's projections of the states", "program": "our DFT code", "known_error": "In our tests on 61 crystals, our DFT code and VASP agreed within 0.05 eV on a centre and 1 point on a share nine times in ten, but another choice of orbitals often changes a share by 10 to 60% of itself, and typically moves a centre by 0.1 eV, or by 0.3 for an early metal's d and 0.7 for a metal's p."}, "notes": ["Our DFT code projects the states on free atoms' orbitals, made orthogonal by Löwdin's method, and our own script averages over energy, so counts and shares are approximate.", "A shell's centre is the mean energy of the middle 80% of its filled states, over all its element's atoms, and its marks are the means around their 10% and 90% points. Its count includes its share of the bonds, so a formally empty shell has one too.", "In our tests against measurement (in arXiv:1505.05245 and arXiv:2007.11150), r²SCAN put the d states of Zn and Cd 1.6 to 3.2 eV too high.", "Energies are from the Fermi level, and states are counted down to −17 eV. A shell may have gaps between its marks, so its centre is a mean and needn't be a level. Weight in a distant band can pull a mark far out, and the centre too.", "Densities of states are of both spins, and are converged to about 5%, except beside narrow peaks and in dips. Those at the Fermi level are averaged over about 0.1 eV, so beside a steep edge they take in its tail.", "The rest of the states lies in shells that aren't named, such as most elements' outer s, or in no orbital, as between the atoms. Most metals' empty p shells aren't projected on, so their neighbours' counts and shares take in part of that weight."], "structure": {"cell": {"a": 4.08}, "sites": [["Nb", "3c", 0, 0.5, 0.5], ["Zn", "1a", 0, 0, 0]], "relaxed_in": "r²SCAN", "starting_structure": "a calculated one from the Alexandria database"}, "values": {"filled_shells": {"Nb 4d": {"electrons_per_atom": 4.4, "centre_eV": -1.88, "lower_mark_eV": -4.1, "upper_mark_eV": -0.3}, "Zn 3d": {"electrons_per_atom": 9.9, "centre_eV": -7.11, "lower_mark_eV": -7.2, "upper_mark_eV": -7.0}}, "states_at_the_fermi_level_per_eV_per_atom": 1.34, "mean_states_per_eV_per_atom_in_ranges_from_the_fermi_level": {"−1.5 to 0 eV": 0.97, "−0.3 to 0 eV": 1.28, "0 to 0.3 eV": 1.04, "0 to 1.5 eV": 0.61}, "shares_at_the_fermi_level_percent": {"Nb 4d": 90, "the rest": 9}, "states_at_the_fermi_level_per_eV_per_atom_of_its_element": {"Nb 4d": 1.61, "Zn 3d": 0.022}}, "ground_state": {"method": "r²SCAN", "program": "our DFT code", "energy_above_hull_meV_per_atom": 104, "magnetic_order": "none"}, "notes_on_the_results": {"notes": ["Within 1.5 eV of the Fermi level the density of states, per eV and atom and averaged over about 0.1 eV, is highest (1.39) at −0.05 eV. It stays above half of that from −0.42 to +0.28 eV. Within 1.5 eV of the Fermi level it is lowest (0.32) at +1.10 eV."]}, "run_times": {"this_property": ["Our DFT code, r²SCAN single point with density of states (4 atoms, 9×9×9 k-mesh, 16×16×16 k-mesh for the density of states): 6 s on 4 vCPUs (AMD EPYC)."]}}